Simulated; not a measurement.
{"material": "amorphous SiO₂/largely crystalline HfO₂ with an oxide layer of 50% Ba and 50% Ga", "family": "dipole layers between amorphous silica and largely crystalline hafnia", "design": {"dopant": "Ga", "codopant": "Ba", "share": 50}, "added_cations_1e14_per_cm2": {"Ba": 3.63, "Ga": 3.63}, "method": "Learned potentials made this structure. NEP89 quenched the two films, and PET-MAD relaxed them, and then, with every mass set to 25 u, melted the middle of the stack at 5000 K, held it at 3200 K for 4.5 ps, cooled it to 1400 K in 9 ps and then to 100 K, and relaxed it. r²SCAN at 500 eV (PAW, Γ point, dipole correction) then relaxed it for up to 12 steps, towards 0.12 eV/Å. Atoms tagged 0 stayed where the potentials put them, and those tagged 2 moved as one body. The undoped stacks' and crystalline oxides' values were calculated beforehand in the DFT code, with the same PAW files. A threshold shift is the vacuum step of a blank, which is the same stack with a layer of HfO₂, less this stack's.", "check_against_measurements": "This method missed its check: for six elements, differences between mean shifts were 0.32 V off, where 0.25 was allowed and predicting no change gives 0.44. That supports a large change's direction, and not its size. The other quantities are unchecked. No measured shift was compared for Ba. No measured shift was compared for Ga.", "limits": "There is no silicon channel, gate metal or fixed charge, and the layer was put at the interface by hand. The potentials have no explicit long-range electrostatics. PET-MAD's energies favour large dipoles more than r²SCAN's do, so it probably exaggerates differences between layers. The slab's free faces can set its gap. The melt's height is fixed by an assumed volume for each oxide, which the added thickness mostly repeats.", "note": "This is one small glass. Its step scatters from glass to glass by 0.6 to 1.2 V, depending on the layer, so only the mean of many is a prediction. A state's shares are as the DFT code divides it among the atoms, and another division would give other shares.", "zero_of_the_shifts": "The blank only adds HfO₂ to HfO₂, which should shift nothing, yet its vacuum step lies 0.26 ± 0.05 V from that of the stack with no layer, for an unknown cause. So the zero of these shifts is unsure by about that much, and those from the blank were mostly more negative than the measured ones.", "threshold_shift_of_all_cells_V": {"mean": -0.695, "standard_error": 0.082, "cells": 128, "mean_from_the_stack_with_no_layer": -0.43}, "r2SCAN": {"vacuum_step_hafnia_less_silica_eV": -0.706, "slab_gap_eV": 3.574, "highest_filled_state_shares": {"O": 0.92, "Si": 0.04, "Hf": 0.0, "Ga": 0.0, "Ba": 0.04}, "lowest_empty_state_shares": {"O": 0.5, "Si": 0.03, "Hf": 0.4, "Ga": 0.06, "Ba": 0.01}, "threshold_shift_V": -0.756, "largest_force_left_eV_per_angstrom": 0.096, "dopants": {"Ba": {"effective_coordination_number": 5.69, "oxygen_bond_angstrom": 2.681, "share_of_its_oxygens_on_Si": 0.64, "share_of_its_oxygens_on_Hf": 0.36}, "Ga": {"effective_coordination_number": 4.05, "oxygen_bond_angstrom": 1.877, "share_of_its_oxygens_on_Si": 0.47, "share_of_its_oxygens_on_Hf": 0.47}}, "Si_O_Si_bridges": 41, "oxygens_on_one_Si": 14, "O_O_bonds": 0}, "structure_from_the_learned_potentials": {"cell_angstrom": [10.5, 10.5, 29.0], "elements": "O Si O O O O O O O O O O O Si Si Si O O Si Si O O O O Si Si O Si Si O Si O Si O O O O Si O Si Si O O O Si O O O O O Si O O O O O O O Si O Si O Si O O Si Si Si Si O O O Hf O O Hf Hf O O O O O O O O O O O O Hf O O O Hf O Hf O O O O O O Hf O Hf O O Hf Hf Hf O O Hf O O O Hf Hf O O O O Hf O Hf Hf O Hf O Hf O Hf O O Hf Hf O O O Hf O O O Hf O O O O Ga Ba Ba O O O O Ga O Ba Ba Ga Ga O", "tags": "011001110001000011001101111100011001001110000010100101100001111000110011111211222221112122211112112122211122112122221122112121221122211222111212111111111111111111", "positions_angstrom": [[9.02, 7.674, 6.115], [10.052, 8.429, 11.12], [3.202, 7.416, 11.0], [6.569, 7.898, 8.725], [5.704, 0.952, 7.767], [2.869, 8.87, 13.185], [10.196, 7.893, 12.647], [2.318, 1.66, 9.969], [7.184, 9.766, 6.177], [5.627, 4.313, 5.549], [6.888, 3.154, 7.434], [1.476, 3.403, 11.859], [9.786, 10.264, 6.075], [10.114, 6.482, 6.453], [3.222, 9.884, 6.395], [6.782, 3.162, 5.806], [10.092, 9.993, 11.021], [8.259, 6.649, 13.834], [4.653, 4.762, 6.815], [9.652, 3.538, 6.09], [5.819, 6.105, 10.453], [0.628, 7.5, 10.337], [3.261, 10.345, 7.947], [5.895, 2.655, 9.869], [5.594, 2.507, 11.516], [2.114, 7.847, 9.844], [2.114, 9.49, 9.843], [9.879, 6.821, 13.774], [9.175, 4.836, 8.712], [6.327, 1.685, 5.315], [5.993, 0.391, 6.243], [7.16, 10.0, 10.242], [2.479, 10.377, 13.684], [0.166, 2.249, 5.948], [3.303, 5.57, 6.39], [10.468, 5.282, 13.369], [5.41, 5.811, 7.781], [2.508, 6.942, 6.807], [5.03, 2.843, 15.022], [4.629, 1.332, 15.505], [7.764, 8.729, 9.418], [2.224, 7.022, 8.4], [3.272, 8.268, 6.315], [9.987, 6.098, 8.045], [8.67, 9.215, 6.606], [1.891, 0.118, 5.774], [8.605, 7.847, 10.498], [4.352, 3.371, 7.651], [6.169, 1.066, 11.96], [10.084, 5.055, 5.643], [0.534, 0.724, 6.477], [9.634, 4.257, 10.114], [1.067, 7.062, 6.096], [1.134, 10.34, 14.627], [6.378, 3.478, 12.559], [8.748, 9.251, 8.227], [8.274, 3.358, 5.234], [9.363, 3.619, 7.673], [5.638, 2.512, 8.24], [4.007, 2.664, 11.706], [6.346, 9.988, 11.677], [5.01, 7.372, 13.258], [0.331, 3.656, 13.02], [4.597, 10.316, 5.675], [0.81, 0.624, 8.107], [6.348, 6.304, 8.981], [2.492, 2.175, 11.53], [4.025, 8.16, 12.2], [2.168, 0.381, 8.997], [7.698, 5.417, 8.976], [4.878, 9.347, 11.481], [0.058, 7.371, 15.163], [7.354, 6.517, 17.222], [6.763, 7.989, 15.653], [6.99, 8.762, 20.176], [1.819, 0.69, 23.334], [9.871, 1.614, 14.874], [0.046, 8.48, 20.108], [3.568, 7.088, 23.765], [3.568, 9.896, 23.706], [7.067, 9.897, 23.714], [7.07, 1.839, 23.764], [3.569, 4.646, 23.711], [9.182, 10.165, 15.72], [1.905, 3.52, 18.218], [5.198, 1.163, 19.202], [8.809, 4.693, 21.758], [10.224, 0.258, 19.135], [8.818, 7.414, 21.95], [8.818, 0.692, 23.336], [5.317, 9.941, 21.752], [7.614, 0.319, 18.431], [8.807, 2.913, 18.481], [5.308, 9.694, 19.541], [6.549, 4.964, 15.467], [1.819, 5.94, 23.338], [8.855, 5.319, 17.402], [1.351, 9.001, 17.368], [8.808, 9.941, 21.752], [8.131, 2.445, 15.098], [7.067, 4.648, 23.719], [5.318, 4.692, 21.757], [5.32, 0.691, 23.337], [3.31, 5.347, 16.011], [5.323, 5.052, 19.513], [3.471, 8.972, 19.897], [3.569, 1.836, 23.764], [0.07, 3.277, 22.238], [0.256, 2.089, 18.581], [1.936, 4.927, 19.729], [1.816, 4.688, 21.755], [3.615, 1.489, 16.728], [3.571, 8.526, 22.235], [1.82, 2.162, 21.946], [5.319, 7.413, 21.952], [1.816, 9.937, 21.751], [1.562, 9.56, 19.296], [9.023, 4.812, 19.399], [0.067, 9.896, 23.703], [0.07, 7.088, 23.764], [3.564, 6.027, 19.534], [5.308, 3.499, 17.907], [0.069, 8.525, 22.234], [0.262, 5.813, 19.194], [7.069, 3.282, 22.241], [8.802, 9.36, 19.509], [7.07, 7.09, 23.766], [3.57, 3.277, 22.238], [2.098, 1.008, 19.11], [7.28, 9.733, 16.628], [0.071, 1.837, 23.763], [8.818, 5.943, 23.341], [5.321, 2.164, 21.952], [6.862, 3.414, 20.089], [6.906, 2.246, 18.528], [5.32, 5.942, 23.342], [8.819, 2.165, 21.95], [0.068, 4.647, 23.709], [7.261, 5.925, 19.346], [3.543, 2.242, 18.534], [8.37, 8.296, 17.818], [1.819, 7.411, 21.948], [0.134, 3.437, 20.151], [7.068, 8.531, 22.238], [3.702, 3.533, 20.128], [7.154, 9.286, 12.874], [9.567, 2.679, 12.766], [5.452, 6.028, 17.628], [0.262, 9.135, 15.847], [0.847, 4.902, 16.208], [9.306, 1.644, 10.259], [5.598, 9.062, 17.727], [0.853, 3.042, 14.429], [3.85, 0.374, 14.437], [6.035, 0.638, 15.949], [6.739, 3.4, 14.435], [2.175, 0.912, 12.481], [7.848, 5.316, 11.61], [3.851, 7.806, 16.222], [6.758, 7.771, 13.81], [4.905, 4.61, 16.26], [0.076, 2.022, 16.645]]}, "structure_after_r2SCAN": {"cell_angstrom": [10.5, 10.5, 29.0], "elements": "O Si O O O O O O O O O O O Si Si Si O O Si Si O O O O Si Si O Si Si O Si O Si O O O O Si O Si Si O O O Si O O O O O Si O O O O O O O Si O Si O Si O O Si Si Si Si O O O Hf O O Hf Hf O O O O O O O O O O O O Hf O O O Hf O Hf O O O O O O Hf O Hf O O Hf Hf Hf O O Hf O O O Hf Hf O O O O Hf O Hf Hf O Hf O Hf O Hf O O Hf Hf O O O Hf O O O Hf O O O O Ga Ba Ba O O O O Ga O Ba Ba Ga Ga O", "tags": "011001110001000011001101111100011001001110000010100101100001111000110011111211222221112122211112112122211122112122221122112121221122211222111212111111111111111111", "positions_angstrom": [[9.02, 7.674, 6.115], [9.977, 8.407, 11.122], [3.107, 7.301, 10.906], [6.569, 7.898, 8.725], [5.704, 0.952, 7.767], [2.708, 8.768, 13.013], [10.11, 7.773, 12.606], [2.265, 1.647, 9.968], [7.184, 9.766, 6.177], [5.627, 4.313, 5.549], [6.888, 3.154, 7.434], [1.329, 3.32, 11.839], [9.786, 10.264, 6.075], [10.114, 6.482, 6.453], [3.222, 9.884, 6.395], [6.782, 3.162, 5.806], [10.018, 9.976, 11.093], [8.074, 6.568, 13.721], [4.653, 4.762, 6.815], [9.652, 3.538, 6.09], [5.794, 6.109, 10.441], [0.54, 7.532, 10.269], [3.261, 10.345, 7.947], [5.859, 2.64, 9.862], [5.456, 2.47, 11.477], [2.038, 7.841, 9.809], [2.083, 9.485, 9.833], [9.699, 6.68, 13.68], [9.175, 4.836, 8.712], [6.327, 1.685, 5.315], [5.993, 0.391, 6.243], [7.101, 10.007, 10.229], [2.336, 10.235, 13.616], [0.166, 2.249, 5.948], [3.303, 5.57, 6.39], [10.227, 5.13, 13.266], [5.41, 5.811, 7.781], [2.508, 6.942, 6.807], [4.715, 2.67, 14.84], [4.343, 1.202, 15.451], [7.74, 8.742, 9.416], [2.224, 7.022, 8.4], [3.272, 8.268, 6.315], [9.987, 6.098, 8.045], [8.67, 9.215, 6.606], [1.891, 0.118, 5.774], [8.536, 7.84, 10.5], [4.352, 3.371, 7.651], [5.927, 1.0, 11.932], [10.084, 5.055, 5.643], [0.534, 0.724, 6.477], [9.631, 4.228, 10.096], [1.067, 7.062, 6.096], [0.956, 10.135, 14.499], [6.219, 3.438, 12.511], [8.748, 9.251, 8.227], [8.274, 3.358, 5.234], [9.363, 3.619, 7.673], [5.638, 2.512, 8.24], [3.883, 2.706, 11.649], [6.205, 9.946, 11.619], [4.834, 7.26, 13.141], [0.09, 3.509, 12.901], [4.597, 10.316, 5.675], [0.81, 0.624, 8.107], [6.348, 6.304, 8.981], [2.393, 2.145, 11.532], [3.906, 8.073, 12.081], [2.168, 0.381, 8.997], [7.698, 5.417, 8.976], [4.778, 9.241, 11.353], [-0.14, 7.176, 15.08], [6.858, 6.208, 17.04], [6.386, 7.779, 15.491], [6.446, 8.382, 19.956], [1.274, 0.307, 23.115], [9.537, 1.37, 14.649], [-0.464, 8.125, 19.903], [3.023, 6.705, 23.547], [3.023, 9.512, 23.487], [6.522, 9.514, 23.495], [6.525, 1.456, 23.546], [3.024, 4.263, 23.492], [8.828, 9.903, 15.508], [1.374, 3.19, 18.028], [4.655, 0.823, 18.993], [8.264, 4.31, 21.539], [9.729, -0.092, 18.949], [8.272, 7.031, 21.731], [8.273, 0.309, 23.117], [4.772, 9.558, 21.534], [7.141, -0.022, 18.348], [8.278, 2.549, 18.203], [4.796, 9.354, 19.317], [6.163, 4.796, 15.401], [1.274, 5.557, 23.12], [8.371, 5.024, 17.215], [0.985, 8.745, 17.207], [8.262, 9.558, 21.533], [7.841, 2.249, 14.848], [6.521, 4.265, 23.501], [4.772, 4.309, 21.538], [4.775, 0.308, 23.119], [2.861, 5.097, 15.737], [4.806, 4.712, 19.319], [2.973, 8.617, 19.696], [3.023, 1.453, 23.545], [-0.476, 2.894, 22.019], [-0.264, 1.735, 18.375], [1.402, 4.579, 19.538], [1.271, 4.305, 21.537], [3.132, 1.377, 16.469], [3.025, 8.143, 22.016], [1.274, 1.779, 21.728], [4.774, 7.03, 21.734], [1.271, 9.554, 21.532], [1.07, 9.233, 19.139], [8.469, 4.418, 19.186], [-0.479, 9.513, 23.485], [-0.476, 6.705, 23.545], [3.028, 5.665, 19.344], [4.779, 3.235, 17.713], [-0.476, 8.142, 22.015], [-0.29, 5.443, 19.049], [6.524, 2.899, 22.022], [8.297, 9.025, 19.371], [6.525, 6.707, 23.548], [3.024, 2.894, 22.019], [1.595, 0.674, 18.894], [6.891, 9.47, 16.505], [-0.475, 1.454, 23.544], [8.272, 5.56, 23.122], [4.776, 1.781, 21.733], [6.343, 3.045, 19.849], [6.364, 1.863, 18.248], [4.775, 5.558, 23.123], [8.274, 1.782, 21.731], [-0.478, 4.264, 23.49], [6.746, 5.566, 19.143], [3.014, 1.925, 18.345], [7.881, 8.02, 17.634], [1.274, 7.028, 21.73], [-0.424, 3.053, 19.941], [6.523, 8.148, 22.019], [3.163, 3.184, 19.931], [6.974, 9.248, 12.846], [9.338, 2.567, 12.511], [4.926, 5.794, 17.455], [-0.042, 8.968, 15.688], [0.391, 4.675, 16.105], [9.274, 1.581, 10.08], [5.106, 8.858, 17.45], [0.499, 2.836, 14.314], [3.757, 0.088, 14.4], [5.748, 0.72, 16.177], [6.443, 3.272, 14.364], [2.132, 0.875, 12.487], [7.767, 5.155, 11.566], [3.415, 7.548, 15.892], [6.565, 7.664, 13.666], [4.44, 4.377, 16.098], [-0.341, 1.682, 16.439]]}, "run_times": ["melt and quench of 2 cells with the learned potential PET-MAD, 64 runs (162 atoms): 2,363 to 5,085 s each on 4 vCPUs (AMD EPYC, Intel Xeon).", "r²SCAN relaxation, 128 runs (162 atoms): 105 to 721 s each on 16 vCPUs (AMD EPYC, Intel Xeon).", "HSE06 single point, 4 runs (162 atoms): 420 to 1,134 s each on 16 vCPUs (AMD EPYC, Intel Xeon)."]}